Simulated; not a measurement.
{"formula": "ZrTi5Zn4", "space_group": "P4/mmm", "property": "electric field gradients and quadrupole couplings", "method": {"name": "r²SCAN", "program": "dft", "known_error": "In our tests on 74 crystals, 83 quadrupole couplings of various elements lay typically 10% from the measured ones, and within 25% four times in five, though small ones can be far off."}, "notes": ["The gradients are for atoms at rest. Vzz is the tensor's principal value of largest size. A coupling is the size of eQVzz/h, for the isotope's tabulated quadrupole moment Q (Stone, IAEA, INDC(NDS)-0833, 2021). A site's number counts its element's sites in the structure's order."], "caution": "Some of these results are doubtful; see the notes after them.", "structure": {"cell": {"a": 3.112, "c": 16.809}, "sites": [["Zr", "1a", 0, 0, 0], ["Ti", "1d", 0.5, 0.5, 0.5], ["Ti", "2h", 0.5, 0.5, 0.1232], ["Ti", "2h", 0.5, 0.5, 0.3132], ["Zn", "2g", 0, 0, 0.2188], ["Zn", "2g", 0, 0, 0.4069]], "relaxed_in": "r²SCAN", "starting_structure": "a calculated one from the Alexandria database"}, "values": {"sites": {"Zr": {"Vzz_1e21_V_per_m2": -3.23, "asymmetry": 0.0, "isotope": "91Zr", "quadrupole_coupling_size_MHz": 13.7, "highest_NQR_line_MHz": 4.12}, "Ti1": {"Vzz_1e21_V_per_m2": 0.12, "asymmetry": 0.0, "isotope": "49Ti", "quadrupole_coupling_size_MHz": 0.693, "highest_NQR_line_MHz": 0.148}, "Ti2": {"Vzz_1e21_V_per_m2": 0.84, "asymmetry": 0.0, "isotope": "49Ti", "quadrupole_coupling_size_MHz": 5.01, "highest_NQR_line_MHz": 1.07}, "Ti3": {"Vzz_1e21_V_per_m2": 0.24, "asymmetry": 0.0, "isotope": "49Ti", "quadrupole_coupling_size_MHz": 1.44, "highest_NQR_line_MHz": 0.309}, "Zn1": {"Vzz_1e21_V_per_m2": -0.89, "asymmetry": 0.0, "Vzz_axis": "along c", "isotope": "67Zn", "quadrupole_coupling_size_MHz": 2.62, "highest_NQR_line_MHz": 0.785}, "Zn2": {"Vzz_1e21_V_per_m2": 0.03}}}, "ground_state": {"method": "r²SCAN", "program": "dft", "energy_above_hull_meV_per_atom": 61, "magnetic_order": "none"}, "notes_on_the_results": {"notes": ["At Zr, Ti1, Ti2 and Ti3, a coarser mesh of k-points may change the gradient by up to a quarter, or by 0.04 × 10²¹ V/m² where it is small.", "At Zn2 the asymmetry comes out as 0.00, with Vzz along c, and 67Zn's coupling and highest NQR line as 0.089 and 0.027 MHz. Only Vzz is given as a value, and it shows only that the gradient is near zero, since in a metal so small a one may be mostly the k-mesh's noise."]}, "run_times": {"this_property": ["r²SCAN single point with electric field gradients, 2 runs (10 atoms): 12 s (1,200 k-points) and 23 s (2,400 k-points) on 16 vCPUs (AMD EPYC)."]}}